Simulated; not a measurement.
{"formula": "MnV4Se8", "space_group": "F-43m", "property": "piezoelectric response", "method": {"name": "r²SCAN, from the Berry phases and stresses of strained cells, the Born charges and the vibrations at Γ, at 0 K, with those charges from Berry phases, and with the electronic permittivity in HSE06, in its magnetic order", "program": "dft", "known_error": "In our tests of r²SCAN on three crystals like wurtzite, d₃₃ was 2 to 20% from the measured one, and a soft crystal's coefficients, or those whose electrons' and atoms' parts largely cancel, can be much further off; none of those tests was on a magnet."}, "notes": ["Perturbation theory here doesn't take r²SCAN with spin, so the electronic permittivity, on which k² and g rest in part, is HSE06's. In our tests HSE06's electronic permittivity was 5% below the measured one in MnO, and 7 to 25% below PBEsol+U's in four oxides.", "The coefficients are the independent ones of one domain, in Voigt's notation, with x along a and y in the plane of a and b. e is for a held strain, and d for a free crystal. Both change sign in the inverted crystal.", "The remaining notes are on the crystal's structure and ground state.", "r²SCAN can choose the wrong magnetic order, or give one to a crystal that really has none."], "caution": "Some of these results are doubtful; see the notes after them.", "values": {"largest_longitudinal_e_C_per_m2": 0.06, "largest_longitudinal_d_pC_per_N": 0.8, "largest_shear_d_pC_per_N": 1.5, "size_of_hydrostatic_d_pC_per_N": 0.0, "largest_longitudinal_g_mV_m_per_N": 5.9, "largest_thickness_coupling_k2_percent": 0.0, "largest_shear_thickness_coupling_k2_percent": 0.1, "largest_clamped_film_e31f_C_per_m2": 0.05, "largest_harvesting_figure_GPa": 0.02, "e_C_per_m2": {"e14": 0.05}, "d_pC_per_N": {"d14": 1.5}, "elastic_constants_GPa": {"C11": 94.0, "C12": 45.3, "C44": 36.9}}, "structure": {"cell": {"a": 10.332}, "sites": [["Mn", "4a", 0, 0, 0], ["V", "16e", 0.3902, 0.3902, 0.3902], ["Se", "16e", 0.137, 0.137, 0.137], ["Se", "16e", 0.6271, 0.6271, 0.6271]], "relaxed_in": "r²SCAN", "starting_structure": "a calculated one from the Alexandria database"}, "ground_state": {"method": "r²SCAN", "program": "dft", "energy_above_hull_meV_per_atom": 0, "magnetic_order": "ferromagnetic"}, "notes_on_the_results": {"notes": ["The longitudinal e is largest in size along [111], at +0.06 C/m². Of that, −0.07 comes from the electrons with the atoms held, and +0.13 from the atoms' shifts, to which the vibration at 249 cm⁻¹ (54% Mn and 46% Se, by kinetic energy) gives +0.11.", "A plate's most nearly longitudinal thickness vibration has a coupling k² of under 0.1%, however the plate is cut. A shear thickness vibration's k² is up to 0.1%, with the normal along [110]. Its motion is along (x, y, z) = (0.00, 0.00, 1.00), with an e of 0.05 C/m² in size and a stiffness at zero field of 36.9 GPa. The static permittivity along that normal is 16.0.", "In a film that its substrate holds in the plane, the transverse coefficient e₃₁,f, which is the charge on its faces for a stretch in the plane, is up to 0.05 C/m² in size, with the film's normal along [001]. With that normal, e₃₁,f is −0.05 C/m² for a stretch along (x, y, z) = (0.71, −0.71, 0.00), against +0.05 for one across that. Of the −0.05, +0.06 comes from the electrons with the atoms held, and −0.11 from the atoms' shifts, to which the vibration at 249 cm⁻¹ (54% Mn and 46% Se, by kinetic energy) gives −0.09. The harvesting figure e₃₁,f²/ε is under 0.1 GPa.", "In size, the largest longitudinal d is 0.8 pC/N, along [111]. The largest voltage coefficient g of a plate with electrodes on its faces, which is d over the free crystal's permittivity, both along its normal, is 5.9 mV m/N, along [111]. The largest shear coefficient of any cut is 1.5 pC/N in size, with the field along [001], and the shear in the plane normal to the field. The crystal isn't polar, so an equal pressure on all sides gives no polarisation.", "No total e here reaches 0.1 C/m², and two programs' values can differ by 0.02 C/m², so e and the figures that follow from it are rough.", "For comparison, the crystal was relaxed again and calculated wholly in PBEsol, with a U of 3.9 eV on Mn and 2.4 eV on V. Its volume there is 1.8% smaller. Its gap on the k-mesh is then 0.50 eV. That gives a largest longitudinal e of 0.17 C/m² and d of 2.7 pC/N. That relaxation, and any run in PBEsol with phonons or Berry phases, count in this record's times, but not in its values.", "The remaining notes are on the crystal's structure and ground state.", "Without a U, the gap in r²SCAN of a compound with moments on an open d shell can be several times too narrow."]}, "run_times": {"this_property": ["r²SCAN finite-difference Γ-point phonons with their ground state (13 atoms, 5×5×5 k-mesh, spin-polarised): 4.8 min on 16 vCPUs (Intel Xeon).", "r²SCAN single point with Berry-phase polarisation, 3 runs (13 atoms, spin-polarised): from 36 s to 78 s (both of those: 5×5×5 k-mesh) on 4 vCPUs (Intel Xeon), summing to 3.1 min.", "r²SCAN single point with Berry-phase polarisation, 8 runs (13 atoms, spin-polarised): from 20 s (5×5×5 k-mesh) to 83 s (7×7×7 k-mesh) on 16 vCPUs (Intel Xeon), summing to 5.4 min.", "HSE06 single point (13 atoms, 3×3×3 k-mesh, spin-polarised): 61 s on 16 vCPUs (Intel Xeon).", "HSE06 DFPT permittivity and Born charges with their ground state (13 atoms, 3×3×3 k-mesh, 6×6×6 k-mesh for the field's response in a reduced basis, 2×2×2 k-mesh for the exact exchange in that response, spin-polarised): 19 min on 32 vCPUs (Intel Xeon).", "PBEsol+U single point, 14 runs (13 atoms, spin-polarised): from 9 s (3×3×3 k-mesh, light settings) to 44 s (4×4×4 k-mesh) on 4 vCPUs (AMD EPYC), summing to 5.5 min.", "PBEsol+U search for the lowest filling of the orbitals, 2 runs (13 atoms, 2×2×2 k-mesh, spin-polarised, light settings): 6 s to 2.5 min each on 4 vCPUs (AMD EPYC).", "PBEsol+U relaxation (13 atoms, 4×4×4 k-mesh, spin-polarised, 6 steps): 25 s on 4 vCPUs (AMD EPYC).", "PBEsol+U single point with band energies, 2 runs (13 atoms, 5×5×5 k-mesh, spin-polarised): 32 s (bands at 19 k-points) and 39 s (bands at 33 k-points) on 4 vCPUs (AMD EPYC).", "PBEsol+U DFPT Γ-point phonons, permittivity and Born charges with their ground state (13 atoms, 5×5×5 k-mesh, further k-points of its own for the field's response, spin-polarised): 3.1 min on 16 vCPUs (Intel Xeon).", "PBEsol+U single point with Berry-phase polarisation (13 atoms, 7×7×7 k-mesh, spin-polarised): 55 s on 4 vCPUs (Intel Xeon).", "PBEsol+U single point with Berry-phase polarisation, 2 runs (13 atoms, 7×7×7 k-mesh, spin-polarised): 42 to 59 s each on 16 vCPUs (Intel Xeon).", "Together these used 15 vCPU-hours."]}}